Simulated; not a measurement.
{"formula": "Ca10V3O12(PO4)3F2", "space_group": "P-6", "property": "infrared spectrum", "method": {"name": "r²SCAN, from the harmonic vibrations at Γ and the Born charges", "program": "dft", "known_error": "In our tests of r²SCAN on 200 measured infrared and Raman lines of 41 crystals, half of the frequencies were within 1.6% and nine in ten within 7%, soft ones worst, but no intensity was compared with a measurement."}, "notes": ["By symmetry, the optical modes are 24A′ + 16E″, seen in Raman spectra alone; 17A″, seen in infrared spectra alone; and 25E′, seen in both Raman and infrared spectra.", "Only a few kinds of bond are examined in naming a mode's motion, so it may also stretch others.", "The lines are at their harmonic, transverse frequencies. Stability away from Γ wasn't calculated. Intensities are areas, averaged over directions and for a mole of the formula as it's written. A relative one has the largest as 100, and is null where symmetry forbids the line. Brackets give the direction of the field that is absorbed. Only the main shares of the kinetic energy are given.", "The remaining notes are on the crystal's structure and ground state.", "In our tests on thirteen oxides of pentavalent V, the gap in r²SCAN was from 13% narrower than the measured one to 30% wider, and more often wider."], "caution": "Some of these results are doubtful; see the notes after them.", "structure": {"cell": {"a": 9.568, "c": 6.893}, "sites": [["Ca", "2g", 0, 0, 0.2507], ["Ca", "2h", "1/3", "2/3", 0.255], ["Ca", "3j", 0.4183, 0.0902, 0], ["Ca", "3k", 0.4203, 0.3217, 0.5], ["V", "3j", 0.0618, 0.6993, 0], ["P", "3k", 0.043, 0.3036, 0.5], ["O", "3j", 0.1826, 0.1577, 0], ["O", "3j", 0.1955, 0.4649, 0], ["O", "3k", 0.0731, 0.8657, 0.5], ["O", "3k", 0.1633, 0.4853, 0.5], ["O", "6l", -0.0023, 0.5746, 0.1947], ["O", "6l", 0.3185, 0.0682, 0.3204], ["F", "1e", "2/3", "1/3", 0], ["F", "1f", "2/3", "1/3", 0.5]], "relaxed_in": "r²SCAN", "starting_structure": "a calculated one from the Materials Project"}, "values": {"infrared_active_lines": 42, "strongest_line_cm-1": 826, "its_intensity_km_per_mol": 5128, "total_intensity_km_per_mol": 26672, "highest_polar_longitudinal_frequency_cm-1": 1093, "lines": [{"frequency_cm-1": 15, "symmetry": "E″", "relative_intensity": null, "raman_active": true, "kinetic_energy": "O 62%, Ca 30%"}, {"frequency_cm-1": 80, "symmetry": "A″ (∥ c)", "relative_intensity": 0, "raman_active": false, "kinetic_energy": "O 70%, F 19%"}, {"frequency_cm-1": 88, "symmetry": "E′ (⊥ c)", "relative_intensity": 6, "raman_active": true, "kinetic_energy": "O 42%, Ca 39%"}, {"frequency_cm-1": 98, "symmetry": "A″ (∥ c)", "relative_intensity": 1, "raman_active": false, "kinetic_energy": "O 50%, F 44%"}, {"frequency_cm-1": 99, "symmetry": "E′ (⊥ c)", "relative_intensity": 0, "raman_active": true, "kinetic_energy": "Ca 45%, O 38%"}, {"frequency_cm-1": 107, "symmetry": "A′", "relative_intensity": null, "raman_active": true, "kinetic_energy": "O 53%, Ca 27%, P 17%"}, {"frequency_cm-1": 107, "symmetry": "E″", "relative_intensity": null, "raman_active": true, "kinetic_energy": "O 49%, Ca 45%"}, {"frequency_cm-1": 124, "symmetry": "E″", "relative_intensity": null, "raman_active": true, "kinetic_energy": "Ca 45%, O 34%, V 18%"}, {"frequency_cm-1": 129, "symmetry": "E′ (⊥ c)", "relative_intensity": 0, "raman_active": true, "kinetic_energy": "Ca 46%, O 33%"}, {"frequency_cm-1": 142, "symmetry": "A″ (∥ c)", "relative_intensity": 0, "raman_active": false, "kinetic_energy": "O 49%, F 48%"}, {"frequency_cm-1": 143, "symmetry": "A′", "relative_intensity": null, "raman_active": true, "kinetic_energy": "O 46%, V 28%, Ca 20%"}, {"frequency_cm-1": 144, "symmetry": "E″", "relative_intensity": null, "raman_active": true, "kinetic_energy": "Ca 48%, O 31%"}, {"frequency_cm-1": 150, "symmetry": "A′", "relative_intensity": null, "raman_active": true, "kinetic_energy": "O 44%, V 29%, Ca 27%"}, {"frequency_cm-1": 155, "symmetry": "A″ (∥ c)", "relative_intensity": 0, "raman_active": false, "kinetic_energy": "Ca 36%, O 29%, F 18%"}, {"frequency_cm-1": 161, "symmetry": "E′ (⊥ c)", "relative_intensity": 2, "raman_active": true, "kinetic_energy": "O 43%, Ca 37%"}, {"frequency_cm-1": 167, "symmetry": "A″ (∥ c)", "relative_intensity": 1, "raman_active": false, "kinetic_energy": "Ca 41%, F 34%, O 23%"}, {"frequency_cm-1": 177, "symmetry": "A″ (∥ c)", "relative_intensity": 0, "raman_active": false, "kinetic_energy": "Ca 74%, O 19%"}, {"frequency_cm-1": 179, "symmetry": "E′ (⊥ c)", "relative_intensity": 17, "raman_active": true, "kinetic_energy": "O 44%, Ca 41%"}, {"frequency_cm-1": 181, "symmetry": "E″", "relative_intensity": null, "raman_active": true, "kinetic_energy": "Ca 53%, O 45%"}, {"frequency_cm-1": 185, "symmetry": "A′", "relative_intensity": null, "raman_active": true, "kinetic_energy": "O 74%, Ca 20%"}, {"frequency_cm-1": 203, "symmetry": "A′", "relative_intensity": null, "raman_active": true, "kinetic_energy": "Ca 72%, O 21%"}, {"frequency_cm-1": 204, "symmetry": "E″", "relative_intensity": null, "raman_active": true, "kinetic_energy": "O 63%, Ca 33%"}, {"frequency_cm-1": 207, "symmetry": "E′ (⊥ c)", "relative_intensity": 39, "raman_active": true, "kinetic_energy": "Ca 59%, O 28%"}, {"frequency_cm-1": 209, "symmetry": "A″ (∥ c)", "relative_intensity": 0, "raman_active": false, "kinetic_energy": "O 37%, Ca 22%, V 17%"}, {"frequency_cm-1": 215, "symmetry": "E′ (⊥ c)", "relative_intensity": 2, "raman_active": true, "kinetic_energy": "O 46%, Ca 39%"}, {"frequency_cm-1": 215, "symmetry": "A′", "relative_intensity": null, "raman_active": true, "kinetic_energy": "O 45%, Ca 39%"}, {"frequency_cm-1": 216, "symmetry": "E″", "relative_intensity": null, "raman_active": true, "kinetic_energy": "O 47%, Ca 41%"}, {"frequency_cm-1": 220, "symmetry": "E′ (⊥ c)", "relative_intensity": 2, "raman_active": true, "kinetic_energy": "Ca 51%, O 33%"}, {"frequency_cm-1": 224, "symmetry": "A′", "relative_intensity": null, "raman_active": true, "kinetic_energy": "O 64%, Ca 29%"}, {"frequency_cm-1": 224, "symmetry": "A′", "relative_intensity": null, "raman_active": true, "kinetic_energy": "Ca 54%, O 29%"}, {"frequency_cm-1": 230, "symmetry": "E″", "relative_intensity": null, "raman_active": true, "kinetic_energy": "O 54%, Ca 40%"}, {"frequency_cm-1": 239, "symmetry": "E′ (⊥ c)", "relative_intensity": 2, "raman_active": true, "kinetic_energy": "Ca 53%, O 36%"}, {"frequency_cm-1": 247, "symmetry": "A″ (∥ c)", "relative_intensity": 19, "raman_active": false, "kinetic_energy": "Ca 52%, O 34%"}, {"frequency_cm-1": 251, "symmetry": "A′", "relative_intensity": null, "raman_active": true, "kinetic_energy": "O 44%, Ca 35%"}, {"frequency_cm-1": 255, "symmetry": "A″ (∥ c)", "relative_intensity": 16, "raman_active": false, "kinetic_energy": "Ca 48%, O 36%"}, {"frequency_cm-1": 256, "symmetry": "E′ (⊥ c)", "relative_intensity": 5, "raman_active": true, "kinetic_energy": "Ca 43%, O 30%, F 23%"}, {"frequency_cm-1": 257, "symmetry": "A′", "relative_intensity": null, "raman_active": true, "kinetic_energy": "Ca 77%, O 17%"}, {"frequency_cm-1": 266, "symmetry": "E′ (⊥ c)", "relative_intensity": 5, "raman_active": true, "kinetic_energy": "Ca 51%, O 28%"}, {"frequency_cm-1": 270, "symmetry": "E′ (⊥ c)", "relative_intensity": 18, "raman_active": true, "kinetic_energy": "F 45%, Ca 25%, O 21%"}, {"frequency_cm-1": 272, "symmetry": "E″", "relative_intensity": null, "raman_active": true, "kinetic_energy": "O 74%, Ca 23%"}, {"frequency_cm-1": 278, "symmetry": "A″ (∥ c)", "relative_intensity": 0, "raman_active": false, "kinetic_energy": "O 75%, Ca 24%"}, {"frequency_cm-1": 290, "symmetry": "A′", "relative_intensity": null, "raman_active": true, "kinetic_energy": "Ca 82%, O 17%"}, {"frequency_cm-1": 302, "symmetry": "E′ (⊥ c)", "relative_intensity": 16, "raman_active": true, "kinetic_energy": "F 77%, Ca 17%"}, {"frequency_cm-1": 308, "symmetry": "E″", "relative_intensity": null, "raman_active": true, "kinetic_energy": "O 64%, Ca 32%"}, {"frequency_cm-1": 310, "symmetry": "A′", "relative_intensity": null, "raman_active": true, "kinetic_energy": "Ca 96%"}, {"frequency_cm-1": 311, "symmetry": "A″ (∥ c)", "relative_intensity": 6, "raman_active": false, "kinetic_energy": "O 60%, Ca 37%"}, {"frequency_cm-1": 361, "symmetry": "E″", "relative_intensity": null, "raman_active": true, "kinetic_energy": "O 84%"}, {"frequency_cm-1": 373, "symmetry": "E′ (⊥ c)", "relative_intensity": 3, "raman_active": true, "kinetic_energy": "O 91%"}, {"frequency_cm-1": 375, "symmetry": "A′", "relative_intensity": null, "raman_active": true, "kinetic_energy": "O 81%"}, {"frequency_cm-1": 378, "symmetry": "A″ (∥ c)", "relative_intensity": 2, "raman_active": false, "kinetic_energy": "O 94%"}, {"frequency_cm-1": 386, "symmetry": "E″", "relative_intensity": null, "raman_active": true, "kinetic_energy": "O 92%"}, {"frequency_cm-1": 389, "symmetry": "A″ (∥ c)", "relative_intensity": 3, "raman_active": false, "kinetic_energy": "O 84%"}, {"frequency_cm-1": 398, "symmetry": "E′ (⊥ c)", "relative_intensity": 0, "raman_active": true, "kinetic_energy": "O 73%, V 20%"}, {"frequency_cm-1": 418, "symmetry": "E″", "relative_intensity": null, "raman_active": true, "kinetic_energy": "O 98%"}, {"frequency_cm-1": 428, "symmetry": "A′", "relative_intensity": null, "raman_active": true, "kinetic_energy": "O 87%"}, {"frequency_cm-1": 438, "symmetry": "A′", "relative_intensity": null, "raman_active": true, "kinetic_energy": "O 85%"}, {"frequency_cm-1": 440, "symmetry": "E′ (⊥ c)", "relative_intensity": 5, "raman_active": true, "kinetic_energy": "O 87%"}, {"frequency_cm-1": 448, "symmetry": "E′ (⊥ c)", "relative_intensity": 2, "raman_active": true, "kinetic_energy": "O 94%"}, {"frequency_cm-1": 452, "symmetry": "A″ (∥ c)", "relative_intensity": 5, "raman_active": false, "kinetic_energy": "O 98%"}, {"frequency_cm-1": 468, "symmetry": "A′", "relative_intensity": null, "raman_active": true, "kinetic_energy": "O 94%"}, {"frequency_cm-1": 560, "symmetry": "E′ (⊥ c)", "relative_intensity": 4, "raman_active": true, "kinetic_energy": "O 71%, P 27%"}, {"frequency_cm-1": 564, "symmetry": "A′", "relative_intensity": null, "raman_active": true, "kinetic_energy": "O 73%, P 24%"}, {"frequency_cm-1": 566, "symmetry": "E″", "relative_intensity": null, "raman_active": true, "kinetic_energy": "O 77%, P 22%"}, {"frequency_cm-1": 572, "symmetry": "A″ (∥ c)", "relative_intensity": 12, "raman_active": false, "kinetic_energy": "O 79%, P 20%"}, {"frequency_cm-1": 600, "symmetry": "E′ (⊥ c)", "relative_intensity": 9, "raman_active": true, "kinetic_energy": "O 77%, P 21%"}, {"frequency_cm-1": 600, "symmetry": "A′", "relative_intensity": null, "raman_active": true, "kinetic_energy": "O 76%, P 23%"}, {"frequency_cm-1": 826, "symmetry": "E′ (⊥ c)", "relative_intensity": 100, "raman_active": true, "kinetic_energy": "O 67%, V 33%"}, {"frequency_cm-1": 833, "symmetry": "A′", "relative_intensity": null, "raman_active": true, "kinetic_energy": "O 77%, V 23%"}, {"frequency_cm-1": 858, "symmetry": "E″", "relative_intensity": null, "raman_active": true, "kinetic_energy": "O 68%, V 31%"}, {"frequency_cm-1": 860, "symmetry": "A″ (∥ c)", "relative_intensity": 65, "raman_active": false, "kinetic_energy": "O 69%, V 31%"}, {"frequency_cm-1": 863, "symmetry": "E′ (⊥ c)", "relative_intensity": 9, "raman_active": true, "kinetic_energy": "O 78%, V 22%"}, {"frequency_cm-1": 894, "symmetry": "E′ (⊥ c)", "relative_intensity": 7, "raman_active": true, "kinetic_energy": "O 87%"}, {"frequency_cm-1": 898, "symmetry": "A′", "relative_intensity": null, "raman_active": true, "kinetic_energy": "O 89%"}, {"frequency_cm-1": 909, "symmetry": "A′", "relative_intensity": null, "raman_active": true, "kinetic_energy": "O 69%, V 29%"}, {"frequency_cm-1": 949, "symmetry": "A′", "relative_intensity": null, "raman_active": true, "kinetic_energy": "O 98%", "motion": "stretches P–O"}, {"frequency_cm-1": 952, "symmetry": "E′ (⊥ c)", "relative_intensity": 1, "raman_active": true, "kinetic_energy": "O 99%", "motion": "stretches P–O"}, {"frequency_cm-1": 1019, "symmetry": "E′ (⊥ c)", "relative_intensity": 66, "raman_active": true, "kinetic_energy": "O 59%, P 41%", "motion": "stretches P–O"}, {"frequency_cm-1": 1024, "symmetry": "A′", "relative_intensity": null, "raman_active": true, "kinetic_energy": "O 59%, P 40%", "motion": "stretches P–O"}, {"frequency_cm-1": 1025, "symmetry": "E″", "relative_intensity": null, "raman_active": true, "kinetic_energy": "O 57%, P 42%", "motion": "stretches P–O"}, {"frequency_cm-1": 1029, "symmetry": "A″ (∥ c)", "relative_intensity": 41, "raman_active": false, "kinetic_energy": "O 57%, P 42%", "motion": "stretches P–O"}, {"frequency_cm-1": 1068, "symmetry": "E′ (⊥ c)", "relative_intensity": 28, "raman_active": true, "kinetic_energy": "O 56%, P 44%", "motion": "stretches P–O"}, {"frequency_cm-1": 1115, "symmetry": "A′", "relative_intensity": null, "raman_active": true, "kinetic_energy": "O 57%, P 42%", "motion": "stretches P–O"}]}, "ground_state": {"method": "r²SCAN", "program": "dft", "energy_above_hull_meV_per_atom": 4, "magnetic_order": "none"}, "notes_on_the_results": {"notes": ["The Born charges, as means over directions and each element's atoms, are 2.51 for Ca, 3.31 for V, 3.36 for P, −1.77 for O and −1.32 for F. A line's dipole needn't follow from the mean Born charges, since their principal values run from −3.44 to −0.91 for O and from −1.61 to −0.66 for F.", "The lowest vibration at Γ, at 15 cm⁻¹, is too near zero to tell whether the crystal would distort.", "The stiffness against its softest strain is too small, or too uncertain, to tell whether the structure is mechanically stable."]}, "run_times": {"this_property": ["r²SCAN DFPT Γ-point phonons, permittivity and Born charges with their ground state (42 atoms, 36 k-points, further k-points of its own for the field's response): 3.7 min on 16 vCPUs (Intel Xeon)."]}}